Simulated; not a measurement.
{"material": "amorphous Sb₂₉Ge₂₆Te₂₄Se₂₁", "family": "infrared chalcogenide glasses", "design": {"base": "Se", "second": "Sb", "second_percent": 29, "third": "Te", "third_percent": 24, "fourth": "Ge", "fourth_percent": 26}, "nominal_atomic_percent": {"Ge": 26.0, "Sb": 29.0, "Se": 21.0, "Te": 24.0}, "method": "A learned potential (a NEP) cooled 6 melts of about 100 atoms (starting temperature 1200 K) at 0.7 K/ps, under 0.3 GPa, and another, PET-MAD, annealed them. r²SCAN+rVV10 then relaxed each glass's atoms and volume at 0 K. The melts were cooled under a load, which was chosen to bring six trial glasses near their measured densities. So fast a quench leaves more disorder than a real glass has, and the composition may really crystallise or unmix. The cells were relaxed in r²SCAN+rVV10 at one k-point, without spin, first by VASP and then more tightly by our DFT code, which moved a cell's atoms by up to 0.40 Å. The density, the neighbours, the spectrum and HSE06's levels are our DFT code's, of the cells as it left them. The moduli, the formation energy and any dielectric constant are VASP's, of the cells as VASP had left them. A cell counts as relaxed if no force is over 0.15 eV/Å. A learned potential proposes how the ions follow a strain or a field, and directions in which it slides are pinned. That can leave one cell's modulus a fifth too high. The moduli are Voigt's averages, an upper bound. Neighbours are counted within 0.4 Å of the sum of their covalent radii but not across four-membered rings, and their means are over the atoms. The mean bond length averages each kind of bond's median. The formation energy is from the elements' crystals and molecules, whose runs had their own cutoff and k-meshes, with no correction. The electrons' responses are plain r²SCAN's. The spectrum is our DFT code's, of independent electrons on a 2×2×2 mesh, with the empty bands raised by HSE06's shift. Tauc's line is fitted where α is 100,000 to 400,000 per cm. The index is at 1550 nm, from that spectrum alone. The index leaves out the defects' absorption, below the Tauc gap or under 0.25 eV in r²SCAN. A nearly gapless cell's index can be a fifth from the others'. In plain r²SCAN the mean gap of the cells is 0.43 eV at Γ, but 0.19 eV on the spectrum's mesh, so a gap at Γ can overstate a cell's band gap.", "check_against_measurements": {"summary": "Against measurements on chalcogenide films and glasses, this method's mean error, and its root-mean-square error in a change, were: density 3% low and 4% (32 cases, and 1 with no value); Young's modulus 14% low and 20% (32 cases); index 7% high and 11% (18 cases); dielectric constant κ 4% high and 24% (8 cases, and 2 with no value); Tauc gap 22% low and 29% (27 cases). Over amorphous materials of all sorts, they were 1% high and 2% for 50 bond lengths, and 1% high and 13% for 53 coordination numbers. Between like materials the Tauc gap did no better than predicting no change. There were too few cases to judge dielectric constant κ. No formation energy or thermal conductivity was compared. The check didn't have our DFT code's relaxation, spectra and levels, so the errors with those are untested.", "properties": {"density": {"bar": "met", "least_change_taken_as_resolved": "10%"}, "Young's modulus": {"bar": "missed, with an error in a change of 20%, against a bar of 13% and 44% for predicting no change", "least_change_taken_as_resolved": "22%"}, "refractive index": {"bar": "missed, with an error in a change of 11%, against a bar of 3.5% and 22% for predicting no change", "least_change_taken_as_resolved": "13%"}, "mean bond length": {"bar": "missed, with an error in a change of 2.7% among films, against a bar of 2% and 22% for predicting no change", "least_change_taken_as_resolved": "4%"}, "mean coordination number": {"bar": "missed, with an error in a change of 13% (15% among films), against a bar of 10% and 69% for predicting no change", "least_change_taken_as_resolved": "17%"}}, "failed": {"Tauc gap, between like materials": "an error in a change of 29%, against a bar of 9% and 24% for predicting no change"}}, "density_g_per_cm3": {"mean": 5.489, "standard_error": 0.019, "cells": 6}, "youngs_modulus_gpa": null, "refractive_index": {"mean": 4.592, "standard_error": 0.068, "cells": 6}, "static_dielectric_constant": {"mean": 34.014, "standard_error": 2.294, "cells": 2}, "tauc_gap_ev": {"mean": 0.564, "standard_error": 0.043, "cells": 6}, "mean_coordination": {"mean": 2.88, "standard_error": 0.022, "cells": 6}, "mean_bond_length_angstrom": {"mean": 2.68, "standard_error": 0.007, "cells": 6}, "formation_energy_ev_per_atom": {"mean": -0.012, "standard_error": 0.003, "cells": 6}, "reuss_lower_bound_on_youngs_modulus_gpa": null, "neighbours": {"Ge": {"Ge": {"number": 0.744, "median_distance_angstrom": 2.503}, "Sb": {"number": 0.622, "median_distance_angstrom": 2.709}, "Se": {"number": 1.231, "median_distance_angstrom": 2.431}, "Te": {"number": 1.051, "median_distance_angstrom": 2.688}}, "Sb": {"Ge": {"number": 0.557, "median_distance_angstrom": 2.709}, "Sb": {"number": 1.23, "median_distance_angstrom": 2.921}, "Se": {"number": 0.471, "median_distance_angstrom": 2.64}, "Te": {"number": 0.943, "median_distance_angstrom": 2.872}}, "Se": {"Ge": {"number": 1.524, "median_distance_angstrom": 2.431}, "Sb": {"number": 0.651, "median_distance_angstrom": 2.64}}, "Te": {"Ge": {"number": 1.139, "median_distance_angstrom": 2.688}, "Sb": {"number": 1.139, "median_distance_angstrom": 2.872}}}, "spectrum": {"note": "Near and below the gap it includes the defect states that so fast a quench leaves. There one cell's transition can dominate, and so coarse a mesh can exaggerate it. Points that those lowest transitions dominate are left out.", "photon_energy_ev": [0.1, 1.1, 1.6, 2.1, 2.6, 3.1, 3.6], "epsilon_2": [0.0, 7.949, 13.01, 16.056, 17.14, 16.892, 15.545]}, "each_cells_hse06_gap_between_levels_at_gamma_ev": [0.866, 0.507, 0.499, 0.784, 0.59, 0.452], "hse06_shift_of_the_spectrum_ev": 0.254, "each_cells_refractive_index": [4.462, 4.843, 4.376, 4.702, 4.643, 4.544], "notes_on_the_results": {"why_null": "Values of youngs_modulus_gpa and reuss_lower_bound_on_youngs_modulus_gpa that aren't known to be sound are left out.", "remarks": ["Cell 2 gave no response to a field. As VASP had left it, its gap in r²SCAN is under 0.25 eV, which is too narrow for a finite field.", "Cell 3 gave no response to a field. As VASP had left it, its gap in r²SCAN is under 0.25 eV on the spectrum's finer mesh, which is too narrow for a finite field, and its response is left out.", "HSE06's highest filled and lowest empty levels at Γ may be a defect's.", "HSE06's shift is how much further apart it puts the six levels on each side of the gap, on average, than r²SCAN does.", "Tauc's line is fitted to the cells' mean r²SCAN spectrum of independent electrons, raised by HSE06's shift, where α is 100,000 to 400,000 cm⁻¹.", "The cells that have a spectrum have a mean density of 5.489 g/cm³.", "These cells' mean spectrum absorbs at the index's wavelength (α is about 40,000 cm⁻¹), so that figure is the real part."]}, "run_times": ["melt and quench on a learned NEP in LAMMPS, and an anneal on PET-MAD-S 1.6, 6 runs (96 to 104 atoms): 1,191 to 1,298 s each on 4 vCPUs (AMD EPYC).", "r²SCAN+rVV10 relaxation in our DFT code, 6 runs (96 to 104 atoms): 132 to 332 s each on 8 vCPUs (AMD EPYC, Intel Xeon).", "r²SCAN optical spectrum and HSE06 levels in our DFT code, 6 runs (96 to 104 atoms): 126 to 248 s each on 16 vCPUs (AMD EPYC, Intel Xeon)."]}